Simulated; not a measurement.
{"formula": "CaMg2Bi2", "space_group": "P-3m1", "property": "relaxed structure and ground state", "method": {"name": "vdW-DF-cx", "program": "VASP 6.6.1", "in_general": "The crystal is relaxed with density functional theory in VASP, a plane-wave PAW code, using vdW-DF-cx, a nonlocal van der Waals functional, with spin. DFT starts from a learned potential's guess (PET-MAD or PET-OMat) where that lies near the starting structure, and from the starting structure too where the guess goes far. A few collinear magnetic orders are tried wherever a moment survives, and the relaxation keeps the starting symmetry unless such an order lowers it. All this is at 0 K, for perfectly ordered crystals, without zero-point energy, spin–orbit coupling or a Hubbard U. VASP gives the energies, forces and stresses, and our own optimiser moves the atoms and the cell, with the stress corrected for the finite cutoff.", "caveats": ["Spin–orbit coupling, which is left out, may narrow or close this gap. In our tests on 266 insulators with bismuth, pooled over methods from PBE and r²SCAN to hybrids and G₀W₀, it took 0.45 eV off the gap in the median, and up to 1.7."]}, "values": {"volume_Å3_per_atom": 29.66, "density_g_per_cm3": 5.67, "formation_energy_eV_per_atom": -0.591, "band_gap_eV": 0.59, "least_direct_gap_eV": 0.59, "magnetic_order": "none"}, "structure": {"cell": {"a": 4.746, "c": 7.602}, "sites": [["Ca", "1a", 0, 0, 0], ["Mg", "2d", "1/3", "2/3", 0.3712], ["Bi", "2d", "1/3", "2/3", 0.7637]], "relaxed_in": "vdW-DF-cx", "starting_structure": "a measured one from the Crystallography Open Database", "before_relaxation": {"space_group": "P-3m1", "cell": {"a": 4.724, "c": 7.651}, "sites": [["Ca", "1a", 0, 0, 0], ["Mg", "2d", "1/3", "2/3", 0.3699], ["Bi", "2d", "1/3", "2/3", 0.7587]]}}, "measured": ["Measured at 173 K: a = 4.724 Å and c = 7.651 Å (May et al., Inorganic Chemistry, 2011; COD 4326718). The relaxed volume is 0.3% larger. In the measured cell, the relaxed fractional coordinates put every atom within 0.04 Å of its measured place."], "notes_on_the_results": {"notes": ["Relaxed CaMg₂Bi₂: space group P-3m1, 5 atoms in the primitive cell, 29.66 Å³ per atom, 5.67 g/cm³", "Neighbours: Ca has 6 Bi at 3.28 Å [octahedron]. Mg has 4 Bi (3 at 2.93 and 1 at 2.98 Å) and 3 Mg at 3.37 Å. Bi has 4 Mg (3 at 2.93 and 1 at 2.98 Å) and 3 Ca at 3.28 Å. The shortest Ca–Mg distance is 3.93 Å.", "Formation energy: −0.591 eV per atom, from fcc Ca (space group Fm-3m), hcp Mg (space group P6_3/mmc) and rhombohedral Bi (space group R-3m).", "Magnetism: no moments survive from a start with parallel spins.", "Band gap (vdW-DF-cx): 0.59 eV, direct, at Γ. Spin–orbit coupling, which is left out, may narrow or close this gap. In our tests on 266 insulators with bismuth, pooled over methods from PBE and r²SCAN to hybrids and G₀W₀, it took 0.45 eV off the gap in the median, and up to 1.7."]}, "run_times": {"this_calculation": ["VASP, vdW-DF-cx single point, 2 runs (5 atoms): 35 s (36 k-points, spin-polarised, light settings) and 65 s (196 k-points) on 16 vCPUs (Intel Xeon).", "The learned potential PET-OMat, finite-difference Hessian to precondition DFT's relaxation (5 atoms): 9 s on 4 vCPUs (AMD EPYC).", "VASP, vdW-DF-cx relaxation (5 atoms, 75 k-points, 3 steps): 63 s on 16 vCPUs (AMD EPYC).", "VASP, vdW-DF-cx single point with band energies, 3 runs (5 atoms, 196 k-points): from 52 s (bands at 21 k-points) to 99 s (bands at 155 k-points) on 16 vCPUs, summing to 3.4 min.", "Together these used 99 vCPU-minutes."]}}